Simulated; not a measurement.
{"formula": "Tl4PbI6", "space_group": "Pbam", "property": "refractive index and optical absorption", "method": {"name": "r²SCAN with spin–orbit coupling, by independent particles, with the shift that would give HSE06's gap without the coupling, and without excitons, local fields or phonons", "program": "dft", "known_error": "In our tests it missed 15 measured gaps of compounds of Tl, Pb or Bi by 0.4 eV on average, mostly too low, and eight refractive indices were 4% too high."}, "notes": ["Each transition is smeared by 0.1 eV, which limits how well an onset is placed.", "In our tests on five halides of Tl or Pb, HSE06's gap with the coupling was 0.4 to 1.0 eV narrower than the measured one.", "The remaining notes are on the crystal's structure and ground state.", "Without spin–orbit coupling, the gap in r²SCAN+rVV10 of a halide of Tl or Pb is typically about 10% too narrow.", "With spin–orbit coupling a gap in r²SCAN+rVV10 is usually too narrow, so it needn't be nearer the real one than the gap without."], "caution": "The crystal's structure or ground state is in some doubt; see the notes after the results.", "values": {"refractive_index_at_long_wavelengths": 2.62, "electronic_permittivity": 6.87, "refractive_index_at_589_nm": 2.99, "refractive_index_at_589_nm_by_polarisation": {"along a": 2.99, "along b": 2.99, "along c": 2.98}, "birefringence_at_long_wavelengths": 0.02, "birefringence_at_589_nm": 0.01, "abbe_number": null, "onset_of_direct_absorption_at_1_per_μm_eV": 2.41, "onset_above_band_gap_eV": 0.21, "onset_of_direct_absorption_at_10_per_μm_eV": 2.74, "direct_absorption_at_589_nm_per_μm": 0, "efficiency_of_an_ideal_solar_cell_0.5_μm_thick_by_direct_absorption_percent": 13.4}, "structure": {"cell": {"a": 9.849, "b": 18.967, "c": 4.578}, "sites": [["Tl", "4g", 0.1032, 0.4199, 0], ["Tl", "4g", 0.2021, 0.7046, 0], ["Pb", "2b", 0, 0, 0.5], ["I", "4g", 0.061, 0.8836, 0], ["I", "4h", 0.0959, 0.2855, 0.5], ["I", "4h", 0.1939, 0.5547, 0.5]], "relaxed_in": "r²SCAN+rVV10", "starting_structure": "a measured one from the Crystallography Open Database"}, "measured": ["The measured optical gap is 2.35 eV, at room temperature, from the optical absorption edge, on a crystal, taken here to be of the form with space group Pbam (Vu et al., Optical Materials, 2021).", "A measured optical gap includes the effect of vibrations, which usually narrow it, by as much as 1 eV in the widest gaps. The exciton's binding lowers it too, and only some calculations include that. It can lie above a calculated one where the gap is indirect or forbidden, or where it is read from a Tauc plot, which depends on the kind of transition that is assumed."], "ground_state": {"method": "r²SCAN+rVV10", "program": "dft", "energy_above_hull_meV_per_atom": 0, "magnetic_order": "none"}, "notes_on_the_results": {"notes": ["Every transition is moved up by 0.24 eV, which without the coupling would make the least direct gap 2.84 eV, as in HSE06. The coupling narrows r²SCAN's least direct gap by 0.61 eV, to 1.99 eV, which the shift makes 2.23 eV. It narrows r²SCAN's band gap by 0.60 eV, and the same change turns the 2.81 eV in HSE06 into 2.21 eV.", "The polarisations' onsets lie close together: their spread, from where one reaches 1 per μm to where all do, is 0.02 eV.", "Up to 9 eV, the mean ε₂, smoothed by 0.1 eV, has a peak of 10 at 4.0 eV.", "The mean index rises by 0.5250 from 656 to 486 nm, for an Abbe number of 3.8, which doesn't count, since the crystal absorbs at or near those wavelengths.", "Sunlight (AM1.5G) offers 10.5 mA/cm² above the band gap of 2.21 eV, of which a film 500 nm thick on a mirror, with no reflection at its front, absorbs 7.6. With only the radiative loss of a perfect absorber with that gap, a film's efficiency would be 13.4%.", "Without the coupling, by the same functional and shift, absorption would reach 1 per μm at 3.00 eV, which is 0.19 eV above its band gap of 2.81 eV; the spread between polarisations would be 0.18 eV; the index at 589 nm would be 2.74; the Abbe number would be 8.3; a film's efficiency would be 4.6%.", "The remaining notes are on the crystal's structure and ground state.", "The ground state's band edges weren't searched for again with spin–orbit coupling, so its gap with that may be too wide."]}, "run_times": {"this_property": ["r²SCAN single point (22 atoms, 12 k-points): 17 s on 4 vCPUs (AMD EPYC).", "r²SCAN single point (22 atoms, 60 k-points): 15 s on 16 vCPUs (AMD EPYC).", "r²SCAN single point with band energies, 2 runs (22 atoms, 12 k-points): 15 s (bands at 12 k-points) and 25 s (bands at 36 k-points) on 16 vCPUs (AMD EPYC).", "HSE06 single point with band energies (22 atoms, 10 k-points, bands at 6 k-points): 35 s on 32 vCPUs (AMD EPYC).", "r²SCAN+SOC single point with band energies (22 atoms, 12 k-points, with a search for the band edges over many further k-points): 39 s on 16 vCPUs (AMD EPYC).", "r²SCAN+SOC single point with independent-particle optics (22 atoms, 32 k-points, 256-point k-mesh for the optics, 622 bands): 13 min on 16 vCPUs (AMD EPYC).", "r²SCAN single point with independent-particle optics (22 atoms, 32 k-points, 256-point k-mesh for the optics, 311 bands): 2.6 min on 16 vCPUs (AMD EPYC).", "r²SCAN single point with independent-particle optics (22 atoms, 20 k-points, 10-point k-mesh for the optics, 311 bands, k·p interpolation between the k-points): 3.0 min on 4 vCPUs (AMD EPYC).", "Together these used 5.0 vCPU-hours."]}}